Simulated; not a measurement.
{"formula": "HfGa2", "space_group": "I4_1/amd", "property": "plasma frequency and Fermi velocity", "method": {"name": "r²SCAN", "program": "The DFT code and BoltzTraP2 26.3.1", "known_error": "In our tests on 28 metals, its plasma frequencies missed the measured ones by 13% in the median and were mostly too high, most of all in the magnets Fe and FeSn, at 1.7 and 2.6 times the measured."}, "notes": ["BoltzTraP2 interpolated the bands from 273 irreducible k-points. The sums over the Fermi surface are at 300 K, without spin–orbit coupling. The plasma frequency is Drude's, unscreened. All electrons are taken to have one mean free path λ, which isn't calculated. Correlations that make electrons heavier are left out."], "values": {"plasma_frequency_eV": 4.12, "rms_fermi_velocity_1e5_m_per_s": 6.21, "resistivity_times_mean_free_path_1e-16_ohm_m2": 19.1, "lowest_plasma_frequency_eV": 3.56, "highest_plasma_frequency_eV": 4.37, "resistivity_times_mean_free_path_along_best_axis_1e-16_ohm_m2": 16.5, "resistivity_times_mean_free_path_along_worst_axis_1e-16_ohm_m2": 28.0}, "structure": {"origin_choice": 2, "cell": {"a": 4.032, "c": 25.369}, "sites": [["Hf", "8e", 0, 0.25, 0.2997], ["Ga", "8e", 0, 0.25, 0.1242], ["Ga", "8e", 0, 0.25, 0.7865]], "relaxed_in": "r²SCAN", "starting_structure": "a measured one from the Crystallography Open Database"}, "ground_state": {"method": "r²SCAN", "program": "dft", "energy_above_hull_meV_per_atom": 0, "magnetic_order": "none"}, "notes_on_the_results": {"notes": ["The plasma frequency is 4.37 eV in the ab plane and 3.56 along c, with a root mean square of 4.12.", "The resistivity times λ is 16.5 × 10⁻¹⁶ Ω m² in the ab plane and 28.0 along c, with a harmonic mean of 19.1."]}, "run_times": {"this_property": ["r²SCAN single point with band energies (12 atoms, 200 k-points, bands at 51 k-points): 13 s on 4 vCPUs (AMD EPYC).", "r²SCAN single point with band energies, 4 runs (12 atoms, 200 k-points): from 10 s (bands at 106 k-points) to 18 s (bands at 320 k-points) on 16 vCPUs (AMD EPYC), summing to 60 s.", "BoltzTraP2, band interpolation and Boltzmann transport, 3 runs (12 atoms, 5 bands): from 4 s (273 irreducible k-points) to 5 s (106 irreducible k-points) on 4 vCPUs (AMD EPYC), summing to 14 s.", "Together these used 18 vCPU-minutes."]}}